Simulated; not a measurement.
{"formula": "In(HF2)F2", "space_group": "C2/c", "property": "spin–orbit splittings at the band edges", "method": {"name": "r²SCAN with spin–orbit coupling", "program": "dft", "known_error": "In our tests on 11 semiconductors with no atom heavier than tellurium, r²SCAN's split-off energies were typically 5% under the measured ones (in Carrier and Wei, arXiv:cond-mat/0403409), while its gaps are usually too narrow, and its spin splittings have had only one test against measurement (Sakano et al., arXiv:1205.3005)."}, "notes": ["The bands, and so the gap, were made self-consistent with spin–orbit coupling, with no atom moved.", "The crystal has an inversion, which with time reversal keeps every level twofold, so no band's spins are split.", "Coordinates of k are in the reciprocal axes of the conventional cell.", "The remaining notes are on the crystal's structure and ground state.", "The gap of a halide in r²SCAN+rVV10 is typically 25 to 35% too narrow, by our tests."], "caution": "The crystal's structure or ground state is in some doubt; see the notes after the results.", "values": {"r²SCAN_gap_without_the_coupling_eV": 5.19, "r²SCAN_gap_with_the_coupling_eV": 5.19, "valence_top_at": "near k = (0, 0, 0.25)", "conduction_bottom_at": "Γ", "valence_spin_splitting_meV": 0, "valence_spin_splitting_coefficient_α_eV_Å": 0, "conduction_spin_splitting_meV": 0, "conduction_spin_splitting_coefficient_α_eV_Å": 0}, "structure": {"cell": {"a": 5.371, "b": 11.937, "c": 5.314, "beta": 125.44}, "sites": [["In", "4e", 0, 0.0816, 0.25], ["H", "4e", 0, 0.6905, 0.25], ["F", "8f", 0.2368, 0.0542, 0.7219], ["F", "8f", 0.196, 0.3039, 0.7239]], "relaxed_in": "r²SCAN+rVV10", "starting_structure": "a calculated one from the Alexandria database"}, "ground_state": {"method": "r²SCAN+rVV10", "program": "dft", "energy_above_hull_meV_per_atom": 68, "magnetic_order": "none"}, "notes_on_the_results": {"notes": ["Without the coupling, neither edge is a threefold level that lies clear of the other bands, so no split-off energy is given.", "The remaining notes are on the crystal's structure and ground state.", "The crystal's relaxation moved far from the starting structure."]}, "run_times": {"this_property": ["r²SCAN single point, 2 runs (12 atoms): 7 s (72 k-points) and 20 s (325 k-points) on 4 vCPUs (Intel Xeon).", "r²SCAN single point with band energies (12 atoms, 72 k-points, bands at 124 k-points): 4 s on 16 vCPUs (Intel Xeon).", "r²SCAN single point with band energies (12 atoms, 72 k-points, bands at 43 k-points): 11 s on 4 vCPUs (Intel Xeon).", "r²SCAN+SOC single point with band energies (12 atoms, 72 k-points, with a search for the band edges over many further k-points): 10 s on 16 vCPUs (Intel Xeon).", "Together these used 6.3 vCPU-minutes."]}}